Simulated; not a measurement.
{"formula": "KHg2InBr8", "space_group": "P-1", "property": "electric field gradients and quadrupole couplings", "method": {"name": "r²SCAN+rVV10", "program": "dft", "known_error": "These runs use's own PAW data, which differ from the ground state's."}, "notes": ["The gradients are for atoms at rest. Vzz is the tensor's principal value of largest size. A coupling is the size of eQVzz/h, for the isotope's tabulated quadrupole moment Q (Stone, IAEA, INDC(NDS)-0833, 2021). A site's number counts its element's sites in the structure's order.", "Spin–orbit coupling is left out, which can move the gradients at and beside Hg and In. In our tests it moved some heavy elements' by next to nothing, and Bi's in Bi₂Se₃ by over half.", "We haven't compared a gradient at Hg with measurement, so the known error doesn't cover it.", "The remaining notes are on the crystal's structure and ground state.", "The gap of a halide in r²SCAN+rVV10 is typically 25 to 35% too narrow, by our tests."], "caution": "Some of these results are doubtful; see the notes after them.", "structure": {"cell": {"a": 6.767, "b": 6.944, "c": 9.066, "alpha": 111.82, "beta": 91.38, "gamma": 99.92}, "sites": [["K", "1a", 0, 0, 0], ["Hg", "2i", 0.4926, 0.2447, 0.7892], ["In", "1b", 0, 0, 0.5], ["Br", "2i", 0.0889, 0.716, 0.2159], ["Br", "2i", 0.1618, 0.8103, 0.6564], ["Br", "2i", 0.3645, 0.2559, 0.5251], ["Br", "2i", 0.463, 0.2722, 0.0748]], "relaxed_in": "r²SCAN+rVV10", "starting_structure": "a calculated one from the Alexandria database"}, "values": {"sites": {"K": {"Vzz_1e21_V_per_m2": -1.41, "asymmetry": 0.54, "isotope": "39K", "quadrupole_coupling_size_MHz": 2.06, "highest_NQR_line_MHz": 1.08}, "Hg": {"Vzz_1e21_V_per_m2": -33.6, "asymmetry": 0.61, "Vzz_axis": "at 12° to its shortest bond (to Br)", "isotope": "201Hg", "quadrupole_coupling_size_MHz": 315, "highest_NQR_line_MHz": 167}, "In": {"Vzz_1e21_V_per_m2": -10.6, "asymmetry": 0.06, "isotope": "115In", "quadrupole_coupling_size_MHz": 198, "highest_NQR_line_MHz": 33.0}, "Br1": {"Vzz_1e21_V_per_m2": -21.3, "asymmetry": 0.8, "isotope": "79Br", "quadrupole_coupling_size_MHz": 159, "highest_NQR_line_MHz": 87.8}, "Br2": {"Vzz_1e21_V_per_m2": 29.0, "asymmetry": 0.36, "isotope": "79Br", "quadrupole_coupling_size_MHz": 216, "highest_NQR_line_MHz": 110}, "Br3": {"Vzz_1e21_V_per_m2": -32.3, "asymmetry": 0.94, "isotope": "79Br", "quadrupole_coupling_size_MHz": 241, "highest_NQR_line_MHz": 137}, "Br4": {"Vzz_1e21_V_per_m2": 39.6, "asymmetry": 0.21, "isotope": "79Br", "quadrupole_coupling_size_MHz": 296, "highest_NQR_line_MHz": 149}}}, "ground_state": {"method": "r²SCAN+rVV10", "program": "dft", "energy_above_hull_meV_per_atom": 35, "magnetic_order": "none"}, "notes_on_the_results": {"notes": ["Where the asymmetry is near 1, Vzz's sign and axis say little.", "The remaining notes are on the crystal's structure and ground state.", "The crystal's relaxation moved far from the starting structure."]}, "run_times": {"this_property": ["r²SCAN+rVV10 single point with electric field gradients (12 atoms, 120 k-points): 46 s on 4 vCPUs (Intel Xeon)."]}}